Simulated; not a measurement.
{"formula": "YRh3C", "space_group": "Pm-3m", "property": "Seebeck coefficient against doping and temperature", "of": {"carriers": "holes"}, "method": {"name": "Boltzmann equation at a constant relaxation time, on HSE06's bands with spin–orbit coupling, as our own script fitted them to its levels and r²SCAN's", "program": "The DFT code and BoltzTraP2 26.3.1", "known_error": "In our tests on five undoped semimetals at 300 K, it had the wrong sign in two, and missed the measured coefficients by 8 to 79 μV/K, while it gave another, Fe₂VAl, a false gap of about 1 eV. In later tests with the DFT code on ScAs and WSi₂, whose bands overlap by over 1 eV, it had the right signs, and missed their small coefficients by up to 7 μV/K. Our only test on a doped crystal whose bands overlap by over 0.1 eV in r²SCAN was Cu₃SbSe₄, which is really a semiconductor, and there it missed measured coefficients by up to 370 μV/K."}, "notes": ["Each mass is that of one parabolic band with as many holes and the same conductivity or Seebeck coefficient. Those are of the holes alone, and count the undoped crystal's own among them.", "While one sign of carrier conducts, the coefficient depends on how the relaxation time changes with energy, and not on its length. The second set of values has scattering in proportion to the density of states, which in doped crystals missed measurements by more, nearly always falling short, and sometimes had the wrong sign. Among undoped semimetals it had the measured sign in CoSi, NbP, NbAs, TaAs and ScAs, but on r²SCAN's bands not in Fe₂VAl.", "Doping only moves the Fermi level in the static crystal's bands, which is crude at 10²¹ per cm³. Phonon drag and polarons are left out, and whether the crystal can be so doped or so heated isn't calculated."], "caution": "Some of these results are doubtful; see the notes after them.", "values": {"net_doping_per_cm3": [1e+18, 1e+19, 1e+20, 1e+21], "seebeck_coefficient_microvolt_per_K": {"300 K": [-10, -10, -9, 22], "600 K": [-14, -14, -12, 38], "900 K": [-13, -12, -9, 48]}, "seebeck_coefficient_with_scattering_by_density_of_states_microvolt_per_K": {"300 K": [16, 16, 26, -76], "600 K": [70, 71, 77, -38], "900 K": [75, 75, 73, -8]}, "conductivity_over_relaxation_time_1e18_per_ohm_m_s": {"300 K": [75, 75, 73, 88], "600 K": [76, 76, 75, 86], "900 K": [80, 80, 79, 89]}, "undoped_seebeck_coefficient_microvolt_per_K": {"300 K": -10, "600 K": -15, "900 K": -13}, "undoped_seebeck_coefficient_with_scattering_by_density_of_states_microvolt_per_K": {"300 K": 16, "600 K": 70, "900 K": 75}, "undoped_conductivity_over_relaxation_time_1e18_per_ohm_m_s": {"300 K": 75, "600 K": 76, "900 K": 80}, "undoped_carriers_of_each_sign_per_cm3": {"300 K": 5.4e+20, "600 K": 5.6e+20, "900 K": 6e+20}, "fermi_level_below_the_valence_band_top_eV": {"300 K": [1.05, 1.05, 1.07, 1.35], "600 K": [1.06, 1.06, 1.07, 1.31], "900 K": [1.07, 1.07, 1.09, 1.27]}, "conductivity_mass_in_electron_masses": {"300 K": [0.27, 0.27, 0.27, 0.32], "600 K": [0.27, 0.27, 0.27, 0.33], "900 K": [0.28, 0.28, 0.28, 0.36]}, "seebeck_mass_in_electron_masses": {"300 K": [0.21, 0.21, 0.21, 0.74], "600 K": [0.23, 0.23, 0.23, 0.68], "900 K": [0.29, 0.29, 0.3, 0.72]}, "highest_power_factor_over_relaxation_time_1e10_W_per_m_K2_s": {"300 K": 4.3, "600 K": 12, "900 K": 20}, "doping_at_that_power_factor_per_cm3": {"300 K": 1e+21, "600 K": 1e+21, "900 K": 1e+21}, "seebeck_coefficient_at_that_power_factor_microvolt_per_K": {"300 K": 22, "600 K": 38, "900 K": 48}, "overlap_of_these_bands_eV": 1.17}, "structure": {"cell": {"a": 4.151}, "sites": [["Y", "1a", 0, 0, 0], ["Rh", "3c", 0, 0.5, 0.5], ["C", "1b", 0.5, 0.5, 0.5]], "relaxed_in": "r²SCAN", "starting_structure": "a calculated one from the Materials Project"}, "ground_state": {"method": "r²SCAN", "program": "dft", "energy_above_hull_meV_per_atom": 8, "magnetic_order": "none"}, "notes_on_the_results": {"notes": ["The bands are r²SCAN's, corrected by a fit to HSE06's own levels at 54 k-points. Near the edges the fit misses a point that is left out of it by about 16 meV, on average.", "The bands have an overlap of 1.17 eV, against an overlap of 1.19 eV in r²SCAN with spin–orbit coupling. A narrow gap or an overlap can change much with the method, and these results with it.", "Within 0.3 eV of their top, the valence bands have maxima at R (one valley). Valleys with a barrier of under 15 meV between them count as one.", "BoltzTraP2 interpolated the bands from 650 k-points that symmetry leaves distinct, and misses further points in and around the overlap by about 2 meV.", "If the real crystal has a gap, even HSE06 may leave it too narrow or closed, since the structure was relaxed without one, which can move the bonds that set it.", "The undoped crystal's own electrons and holes change the coefficient by 10 μV/K or more up to 10²⁰ per cm³ at 300 K, up to 10²⁰ at 600 K and up to 10²⁰ at 900 K, and the second set's often at heavier doping and lower temperature too. Those values, of which some even have their sign reversed, hang on the overlap, and on giving electrons and holes the same relaxation time.", "The undoped values hang on the overlap, and the coefficient above all on the assumption that electrons and holes have the same relaxation time. At 300, 600 and 900 K the two sets disagree even in its sign, so the bands alone don't settle it.", "The highest power factor is sought among the dopings of 10¹⁷ to 10²¹ per cm³ that give the coefficient the carriers' own sign, and leave the Fermi level within 0.5 eV of the overlap. At 300, 600 and 900 K it is still rising at one of those limits. At 300, 600 and 900 K its coefficient is under 100 μV/K in size, so the carriers' own conduction of heat would leave a poor thermoelectric."]}, "run_times": {"this_property": ["r²SCAN+SOC single point with band energies, 3 runs (5 atoms, 686 k-points): from 15 s (bands at 4 k-points) to 24 s (bands at 35 k-points) on 4 vCPUs (AMD EPYC), summing to 55 s.", "r²SCAN+SOC single point with band energies, 7 runs (5 atoms, 686 k-points): from 11 s (bands at 122 k-points) to 36 s (bands at 179 k-points) on 16 vCPUs, summing to 2.0 min.", "Gaussian-process model of a hybrid's correction to the bands, 4 runs: 1 to 2 s each on 4 vCPUs (Intel Xeon), summing to 7 s.", "HSE06+SOC single point with band energies, 3 runs (5 atoms, 5×5×5 k-mesh, light settings): from 38 s (bands at 13 k-points) to 50 s (bands at 18 k-points) on 16 vCPUs (AMD EPYC), summing to 2.2 min.", "BoltzTraP2, band interpolation and Boltzmann transport (5 atoms, 9 bands, 650 irreducible k-points): 47 s on 4 vCPUs (Intel Xeon).", "BoltzTraP2, band interpolation and search for valleys (5 atoms, 9 bands, 650 irreducible k-points): 42 s on 4 vCPUs (Intel Xeon).", "Together these used 77 vCPU-minutes."]}}